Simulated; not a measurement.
{"subject": "Segregation of P in place of Si to the coincidence interface of Si-terminated CoSi2(111) with β-Si3N4(0001)", "series": ["Guests in place of Si at the coincidence interface of Si-terminated CoSi2(111) with β-Si3N4(0001), in which the guest changes", "P in place of Si at the interfaces of CoSi2 (fluorite), in which the other material or the faces that meet changes"], "method": "Plane-wave PAW r²SCAN, at a cutoff of 510 eV, with no spin–orbit coupling, zero-point energy or entropy. The periodic cell has 116 sites and one guest for every 0.49 nm² of the interface, 7.5 Å from its images. Its size is fixed, and its second interface, whose atoms are held, is 15.3 Å away across the CoSi2. The learned potential PET-MAD proposed forms at the interface from 36 starts. r²SCAN relaxed 4 of those forms, mostly the likeliest to be lowest. The perfect crystal, in a cell of 96 sites, was searched likewise. Throughout, the perfect crystal included, the guest replaces one Si atom. It may prefer another sort of site, which isn't compared here. A guest beside a vacancy wasn't tried, and a large one may lie lower there. Nor was it tried on the sites of the Si3N4 or inside that, where it may lie lower. Relaxations ran to 0.015 eV/Å, looser than the program's default, on 6 k-points with a Gaussian smearing of 0.25 eV. Each energy is a single point on 42 k-points, at a smearing of 0.15 eV, with a search for lower electronic states, extrapolated to no smearing. In those the program solves a few k-points and interpolates to the rest, which isn't its default, and the search's trials take a coarser mesh. The other cells' meshes are about as dense. The other methods are such single points on r²SCAN's lowest structures, scaled to their own volume of CoSi2: PBEsol (480 eV, lengths × 0.9993) and RPBE (480 eV, lengths × 1.0144). Neighbours are an element's atoms up to 1.25 times as far as its nearest. A segregation energy is a form's energy less that of the guest's lowest form in the perfect crystal, so a negative one means that the interface binds it. Whether the guest would dissolve or precipitate isn't tested.", "known_errors": "In our tests on 6 cases at interfaces, twice the area moved the lowest segregation energy by 0.04 eV on average (8% of the mean size, and at most 0.11 eV), and the change in the work of separation by 0.07 eV on average (8% of the mean size, and at most 0.18 eV). Harder searches on other potentials found a form over 0.05 eV lower, in the bulk or at the interface, in none of 20 random cases, and on the faces in 4 of 20. None of those tests had a compound wire or SiO2. ", "lab_check": "Too few measurements could be compared to pass or fail our segregation energies at interfaces. Against the only one, a loosely measured enthalpy at Al's interface with Al₂O₃, r²SCAN bound the guest too weakly, by 57% of the measured size.", "clean_interface": {"method": "r²SCAN", "surface_cells_of_wire_and_partner": [4, 1], "angle_between_their_shortest_lattice_vectors_deg": 0.0, "wire_strain_percent": 0, "partner_principal_strains_percent": [-1.2, -1.2], "wire_thickness_A": 15.3, "partner_thickness_A": 11.9, "wire_atoms_in_a_full_layer": 12, "wire_atoms_added_at_the_interface": 0, "wires_outer_layers": [{"atoms": 12, "spacing_from_the_partners_first_layer_A": 2.38}], "pairs_across_the_interface": {"Co-N": {"shortest_A": 2.93}, "Co-Si": {"shortest_A": 2.3, "within_2.84_A": {"pairs_per_nm2": 6.1, "mean_A": 2.3}}, "Si-N": {"shortest_A": 1.77, "within_2.18_A": {"pairs_per_nm2": 8.2, "mean_A": 1.8}}, "Si-Si": {"shortest_A": 2.6, "within_2.66_A": {"pairs_per_nm2": 6.1, "mean_A": 2.6}}}, "a_layer_of_the_wire": "It has 3 planes, over which its values are means. The outermost plane is 1.64 Å from the partner's first layer.", "work_of_separation_J_m2": 3.08, "work_of_parting_one_layer_within_the_wire_J_m2": 3.13, "found_by": "learned potentials' searches over translations and the number of the wire's formula units, with the lowest forms relaxed in r²SCAN. The orientation and termination were chosen, and the interface was kept sharp."}, "doubts": ["Some of these results are doubtful; see the notes after them."], "in_the_perfect_crystal": [{"form": "in place of Si", "r²SCAN": {"site_without_the_guest": {"neighbours": "4 Co at a mean 2.30 Å and 6 Si at a mean 2.66 Å", "Voronoi_volume_A3": 13.5}, "guest_to_neighbours_A": {"Co": [2.23, 2.23, 2.24, 2.24], "Si": [2.69, 2.69, 2.69, 2.7, 2.7, 2.7]}, "guest_Voronoi_volume_A3": 13.3, "largest_move_of_the_host_A": 0.07, "guest_Bader_charge_e": -0.36}}], "at_the_interface": [{"form": "in place of Si, 2.2 Å from the plane (the roomiest site)", "such_places_per_nm2": 2.04, "r²SCAN": {"site_without_the_guest": {"neighbours": "4 Co at a mean 2.31 Å and 6 Si at a mean 2.66 Å", "Voronoi_volume_A3": 13.6}, "guest_to_neighbours_A": {"Co": [2.24, 2.24, 2.24, 2.3], "Si": [2.73, 2.73, 2.73, 2.75, 2.76, 2.76]}, "guest_Voronoi_volume_A3": 13.9, "largest_move_of_the_host_A": 0.13, "guest_Bader_charge_e": -0.38, "segregation_energy_eV": 0.03}}, {"form": "in place of Si, 2.3 Å from the plane", "such_places_per_nm2": 6.13, "r²SCAN": {"site_without_the_guest": {"neighbours": "4 Co at a mean 2.31 Å and 6 Si at a mean 2.65 Å", "Voronoi_volume_A3": 13.2}, "guest_to_neighbours_A": {"Co": [2.22, 2.22, 2.23, 2.34], "Si": [2.44, 2.5, 2.55, 2.78, 2.81, 3.01]}, "guest_Voronoi_volume_A3": 12.9, "largest_move_of_the_host_A": 0.09, "guest_Bader_charge_e": -0.5, "segregation_energy_eV": 0.06}}, {"form": "in place of Si, 0.7 Å from the plane", "such_places_per_nm2": 6.13, "r²SCAN": {"site_without_the_guest": {"neighbours": "1 N at a mean 1.77 Å and 3 Co at a mean 2.32 Å", "Voronoi_volume_A3": 13.2}, "guest_to_neighbours_A": {"N": [1.75], "Co": [2.22, 2.25, 2.29]}, "guest_Voronoi_volume_A3": 12.9, "largest_move_of_the_host_A": 0.11, "guest_Bader_charge_e": 0.39, "segregation_energy_eV": 0.33}}, {"form": "in place of Si, 1.1 Å from the plane (the tightest site)", "such_places_per_nm2": 2.04, "r²SCAN": {"site_without_the_guest": {"neighbours": "1 N at a mean 1.86 Å, 3 Co at a mean 2.24 Å and 6 Si at a mean 2.55 Å", "Voronoi_volume_A3": 11.5}, "guest_to_neighbours_A": {"N": [1.83], "Co": [2.18, 2.18, 2.18]}, "guest_Voronoi_volume_A3": 11.4, "largest_move_of_the_host_A": 0.08, "guest_Bader_charge_e": 0.19, "segregation_energy_eV": 0.45}}], "lowest_form": {"segregation_energy_eV": {"r²SCAN": 0.03, "PBEsol": 0.0, "RPBE": 0.02}, "agreement": "In r²SCAN, PBEsol and RPBE the value is within 0.05 eV of zero."}, "cohesion": {"method": "The cell is parted between its two materials by 13 Å of vacuum, with a dipole correction, and relaxed. The change in the work of separation is the guest's energy on the faces less that in its lowest form at the interface (Rice and Wang's measure), so a positive one strengthens it and a negative one embrittles it. This is ideal brittle parting, with no plasticity, and it matters only as far as the guest gathers there. r²SCAN relaxed 3 of the potential's forms on the faces. The two materials stay joined at the cell's second interface.", "lab_check": "This sort missed its lab check, of the sign of a guest's effect on adhesion. With the guest in the lowest form that counted on either face, r²SCAN (in some cases r²SCAN+rVV10) had the right sign in 12 of 13 cases where it lowers a measured adhesion, and in 6 of 11 where it raises one (3 of 11 before we found values on oxides' faces unsound, and stopped counting them). With the guest kept on the wire's face those were 9 of 13 and 9 of 11. Most of the measurements are loose, and a bare face can be far more reactive than a real one.", "doubts": ["Some of these results are doubtful; see the notes after them."], "with_the_guest_on_the_face_of_the_wire": {"form": "in place of Si, in the outermost plane of the face of CoSi2", "r²SCAN": {"site_without_the_guest": {"neighbours": "3 Co at a mean 2.27 Å and 3 Si at a mean 2.61 Å"}, "guest_to_neighbours_A": {"Co": [2.22, 2.22, 2.22], "Si": [2.62, 2.62, 2.62]}, "largest_move_of_the_host_A": 0.07, "guest_Bader_charge_e": -0.37, "change_in_work_function_eV": 0.03, "segregation_energy_eV": -0.89}, "change_in_work_of_separation_eV_per_guest": {"r²SCAN": -0.92, "PBEsol": -0.81, "RPBE": -0.88}, "at_this_coverage": {"r²SCAN": {"J_m2": -0.3, "percent_of_the_clean_work": -9.8}}, "agreement": "The methods agree on the sign. In r²SCAN, PBEsol and RPBE it lowers the work of this parting, which may not be the easiest. They span 0.11 eV, or 12% of the largest."}, "with_the_guest_on_the_face_of_the_other_material": "No form there counted, so there's no value, though that parting may be the easier one.", "notes_on_the_results": {"doubts": ["So its faces are metastable, and the value of a guest that disturbs them is unsure by up to about 0.8 eV."]}}, "structure": {"about": "The lowest form at the interface, relaxed in r²SCAN, in Å, from the guest outwards. The interface is normal to z.", "cell": [[7.517, 0.0, 0.0], [-3.759, 6.51, 0.0], [3.759, -2.17, 27.273]], "atoms": "P 0.00 0.00 0.00; Co 1.71 -1.27 0.71; Co 0.25 2.11 0.71; Co -1.95 -0.84 0.71; Co 0.00 0.00 -2.30; Si 0.04 2.18 -1.64; Si 1.87 -1.13 -1.64; Si -1.91 -1.06 -1.64; Si 2.07 0.99 1.53; Si -0.18 -2.29 1.53; Si -1.89 1.30 1.53; Si 3.61 0.01 -0.15; Si -1.81 3.12 -0.14; Si -1.80 -3.13 -0.14; Si 1.86 1.10 -3.16; Si 0.02 -2.17 -3.16; Si -1.89 1.06 -3.16; Si -2.26 -1.11 2.99; Si 2.10 -1.40 2.99; Si 0.17 2.52 2.99; N -0.93 -2.17 3.13; N -1.42 1.90 3.13; N 2.35 0.29 3.13; Co -3.76 2.17 0.53; Co -1.85 3.23 -2.41; Si 3.76 -2.17 1.11; Co -3.80 -0.02 -2.41; Si 0.00 0.00 -4.65; Si -3.76 2.17 -1.72; N -2.37 -0.24 4.51; N 1.40 -1.93 4.51; N 0.97 2.18 4.51; N 3.76 -2.17 2.96; Si -0.16 -2.64 4.57; Si -2.21 1.46 4.57; Si 2.37 1.19 4.56; Si 3.76 -2.17 -3.19; Co 1.87 1.08 -5.45; Co -1.87 1.08 -5.45; Co 0.00 -2.16 -5.45; Si -1.87 3.26 -4.71; Si -3.76 0.00 -4.71; N -3.76 2.17 4.56; N -0.98 -2.15 6.01; N -1.37 1.93 6.01; N 2.36 0.23 6.01; Si -2.38 -1.15 5.98; Si 2.19 -1.48 5.98; Si 0.19 2.64 5.98; Si -1.88 -1.08 -6.23; Si 0.01 2.17 -6.23; Si 1.88 -1.09 -6.23; Co -5.64 3.29 -2.41; Co 3.76 -2.17 -5.48; N 3.76 -2.17 5.96; Si -3.76 2.17 -6.22; N -2.36 -0.22 7.44; N 1.38 -1.93 7.44; N 0.99 2.16 7.44; Si -0.20 -2.63 7.47; Si -2.18 1.50 7.47; Si 2.39 1.15 7.47; Si -5.64 3.26 -4.71; Si -1.86 1.12 -7.75; Si -0.02 -2.17 -7.75; Si 1.90 1.07 -7.74; N -3.76 2.17 7.47; Co -1.90 -1.04 -8.54; Co 1.86 -1.13 -8.54; Co 0.05 2.18 -8.54; Si 3.76 -2.16 -7.77; Si 0.00 0.00 -9.21; N -0.99 -2.15 8.93; N -1.37 1.94 8.93; N 2.36 0.22 8.93; Si 2.19 -1.49 8.90; Co -3.75 2.17 -8.53; N 3.76 -2.17 8.90; Si -1.87 3.21 -9.30; Si -3.81 0.02 -9.30; Si 5.14 -1.14 8.90; Si 3.96 -3.87 8.90; N -2.35 -0.22 10.37; N 1.38 -1.92 10.37; N 0.98 2.16 10.37; Si -0.18 -2.63 10.39; Si -2.19 1.49 10.39; Si 2.38 1.16 10.39; Si -1.97 -0.93 -10.79; Si 1.80 -1.23 -10.79; Si 0.18 2.18 -10.79; N -3.75 2.17 10.40; Si -5.59 3.29 -9.30; Co 0.00 0.01 -11.47; Si -3.75 2.18 -10.89; N -0.97 -2.17 11.85; N -1.39 1.94 11.85; N 2.38 0.25 11.85; Si 2.22 -1.45 11.81; Co -1.76 3.02 -11.64; Co -4.02 0.02 -11.64; N 3.76 -2.16 11.81; Si 0.20 -2.16 -12.40; Si -1.97 0.92 -12.40; Si 1.78 1.26 -12.40; Si 3.76 -2.16 -12.04; Si 5.15 -1.18 11.81; Si 3.92 -3.86 11.81; Co -5.48 3.48 -11.64; N -2.34 -0.29 13.25; N 1.43 -1.88 13.25; N 0.92 2.18 13.25; Si -0.16 -2.52 13.37; Si -2.11 1.41 13.37; Si 2.28 1.13 13.37; N -3.75 2.18 13.37"}, "notes_on_the_results": {"doubts": ["This cell is only 7.5 Å wide, so its energies depend on the coverage. "]}, "run_times": ["relaxations with the learned potential PET-MAD, which propose the guest's sites, 3 runs (96 to 116 atoms): 45 to 204 s each on 16 vCPUs (AMD EPYC, Intel Xeon).", "r²SCAN relaxation, 13 runs (96 to 116 atoms): 68 to 392 s each on 8 vCPUs (AMD EPYC, Intel Xeon).", "r²SCAN single point, with a search for lower electronic states, in the DFT code, 7 runs (96 to 116 atoms): 477 to 2,600 s each on 8 vCPUs (AMD EPYC, Intel Xeon).", "PBEsol stresses of the perfect crystal, for its lattice, in the DFT code (3 atoms): 6 s on 16 vCPUs (AMD EPYC).", "PBEsol single point, with a search for lower electronic states, in the DFT code, 4 runs (96 to 116 atoms): 275 to 879 s each on 8 vCPUs (AMD EPYC, Intel Xeon).", "RPBE stresses of the perfect crystal, for its lattice, in the DFT code (3 atoms): 6 s on 16 vCPUs (AMD EPYC).", "RPBE single point, with a search for lower electronic states, in the DFT code, 4 runs (96 to 116 atoms): 225 to 689 s each on 8 vCPUs (AMD EPYC, Intel Xeon).", "r²SCAN single point, with a search for lower electronic states, in the DFT code (116 atoms): 40 s on one H200.", "r²SCAN single point, with a search for lower electronic states, in the DFT code, 2 runs (116 atoms): 38 to 46 s each on one H100.", "PBEsol single point, with a search for lower electronic states, in the DFT code, 2 runs (116 atoms): 19 to 20 s each on one H100.", "PBEsol single point, with a search for lower electronic states, in the DFT code (116 atoms): 23 s on one H200.", "RPBE single point, with a search for lower electronic states, in the DFT code, 2 runs (116 atoms): 23 s each on one H100.", "RPBE single point, with a search for lower electronic states, in the DFT code (116 atoms): 22 s on one H200."]}